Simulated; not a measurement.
{"formula": "NiRhIrPt", "space_group": "P4mm", "property": "Mössbauer parameters", "of": {"nucleus": "193Ir"}, "method": {"name": "r²SCAN", "program": "dft", "known_error": "These runs use the DFT code's usual PAW data, as the ground state did."}, "notes": ["The hyperfine field rests on the calculated magnetic order, leaves out its orbital and dipolar parts, which can be as large, and isn't given as a value. It has hardly been tested at this nucleus, and may be several times off.", "Spin–orbit coupling is left out, which can move the gradients at and beside Ir and Pt. In our tests it moved some heavy elements' by next to nothing, and Bi's in Bi₂Se₃ by over half.", "The gradients are those of the magnetic state, whose order, uneven filling of the orbitals or slight distortion can give a site a gradient or an asymmetry that the structure's symmetry forbids.", "The remaining notes are on the crystal's structure and ground state.", "r²SCAN can give a metal moments that are too large, or that the real one lacks, and can choose the wrong order."], "caution": "The crystal's structure or ground state is in some doubt; see the notes after the results.", "values": {"sites": {"Ir": {"isomer_shift_mm_per_s": 0.6, "quadrupole_splitting_mm_per_s": 0.45, "Vzz_1e21_V_per_m2": 2.93, "asymmetry": 0, "Vzz_axis": "along c", "contact_hyperfine_field_T": null}}}, "structure": {"cell": {"a": 2.703, "c": 7.383}, "sites": [["Ni", "1a", 0, 0, 0], ["Rh", "1a", 0, 0, 0.4841], ["Ir", "1b", 0.5, 0.5, 0.2329], ["Pt", "1b", 0.5, 0.5, 0.7564]], "relaxed_in": "r²SCAN", "starting_structure": "a calculated one from the Alexandria database"}, "ground_state": {"method": "r²SCAN", "program": "dft", "energy_above_hull_meV_per_atom": 35, "magnetic_order": "antiferromagnetic", "kind_of_order_is_decided_in_this_method": false}, "notes_on_the_results": {"notes": ["The parameters are for atoms at rest. Velocities are for the γ ray of 73 keV. The splitting has the sign of eQVzz, for the ground level's tabulated quadrupole moment Q of +751 mb (Stone, IAEA, INDC(NDS)-0833, 2021).", "At Ir the calculation gives a contact hyperfine field of zero.", "By Löwdin's projections in the DFT code, Ir's d orbitals hold 7.88 electrons, and dxy + dx²−y² − (dxz + dyz)/2 − dz² is −0.06, with z along the axis of Vzz. These counts move charge from anions to cations, so they compare only between sites with like neighbours, and to about 0.03 electron. A positive imbalance makes Vzz more positive, but uneven p orbitals, which aren't counted, often outweigh it.", "The isomer shift is against Ir metal, from the density at the nucleus by a straight line that is fitted to the measured shifts of 7 sites. So few sites make the known error itself unsure, and five of them are complex ions, which we calculated in salts of our own choice.", "The remaining notes are on the crystal's structure and ground state.", "The magnetic order is undecided, since the lowest states are too close to rank with confidence."]}, "run_times": {"this_property": ["r²SCAN single point with electric field gradients (8 atoms, 3,584 k-points, spin-polarised): 2.5 min on 16 vCPUs (Intel Xeon).", "r²SCAN single point with electric field gradients on a coarser k-mesh as a check (8 atoms, 1,728 k-points, spin-polarised): 3.2 min on 4 vCPUs (Intel Xeon).", "r²SCAN single point (8 atoms, 1,944 k-points, spin-polarised): 52 s on 16 vCPUs (AMD EPYC).", "Together these used 67 vCPU-minutes."]}}